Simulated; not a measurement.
{"formula": "Nd2MgSnO6", "space_group": "P2_1/c", "property": "band gap under pressure", "method": {"name": "r²SCAN, from cells of slightly less and more volume with the shape and atoms relaxed, at 0 K", "program": "our DFT code", "known_error": "In our tests of r²SCAN on nine mostly stiff crystals without moments, the gap's dE/d ln V was on average 1.0 eV from the measured one and its dE/dP 7 meV per GPa, though a soft crystal's error per GPa can be many times that; none of those tests used our PAW files with 4f in the core."}, "notes": ["With 4f held in the core, the band edges are those of the other electrons, and the real crystal may have a 4f level between them.", "The slopes leave out spin–orbit coupling, which can change them.", "The remaining notes are on the crystal's structure and ground state.", "Nd is calculated as trivalent, with its 4f electrons held in the core, so their moment and levels are left out. Its PAW file is pslibrary's, regenerated with an added f projector that was set by agreement with VASP.", "The gap in r²SCAN is usually too narrow, but the 4f levels that are left out, above all Pr's and Tb's, can really lie inside a wide gap, and make the real one narrower still.", "The ground state's values with spin–orbit coupling are our DFT code's without it, plus the changes that VASP finds in r²SCAN, since our DFT code can't add it with our PAW files that hold 4f electrons in the core."], "structure": {"cell": {"a": 5.538, "b": 5.748, "c": 9.663, "beta": 124.67}, "sites": [["Nd", "4e", 0.2337, 0.056, 0.7494], ["Mg", "2a", 0, 0, 0], ["Sn", "2d", 0.5, 0, 0.5], ["O", "4e", 0.1494, 0.2003, 0.4471], ["O", "4e", 0.2464, 0.7045, 0.4453], ["O", "4e", 0.3533, 0.0347, 0.2514]], "relaxed_in": "r²SCAN", "starting_structure": "a calculated one from the Open Quantum Materials Database"}, "values": {"gap_slope_with_pressure_meV_per_GPa": 56.3, "gap_slope_with_log_volume_eV": -8.81, "least_direct_gap_slope_with_log_volume_eV": -9.34, "hydrostatic_bulk_modulus_GPa": 157}, "ground_state": {"method": "r²SCAN", "program": "our DFT code", "energy_above_hull_meV_per_atom": 0, "band_gap_eV": 4.93, "band_gap_with_spin_orbit_eV": 4.92, "magnetic_order_without_4f_moments": "none"}, "notes_on_the_results": {"notes": ["With 2% less and more volume (steps of 0.02 in ln V), and the shape and atoms relaxed, the pressure changes by +3.27 and −2.99 GPa, which is a bulk modulus of 157 GPa. Each 1% of volume changes a by 0.29%, b by 0.35% and c by 0.34%, and the angles too.", "The r²SCAN gap changes by +178 meV when squeezed and by −174 meV when stretched, so dE/d ln V is −8.81 eV and dE/dP is 56.3 meV per GPa.", "The least direct gap changes by +189 meV when squeezed and by −184 meV when stretched, so its dE/d ln V is −9.34 eV and its dE/dP is 59.7 meV per GPa."]}, "run_times": {"this_property": ["Our DFT code, r²SCAN relaxation in a fixed cell, 9 runs (20 atoms, 150 k-points): from 15 s (2 steps) to 29 s (4 steps) on 16 vCPUs (AMD EPYC), summing to 3.1 min.", "Our DFT code, r²SCAN single point with band energies, 3 runs (20 atoms, 36 k-points, bands at 59 k-points): 9 to 10 s each on 16 vCPUs (AMD EPYC), summing to 28 s.", "Together these used 57 vCPU-minutes."]}}